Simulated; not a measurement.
{"title": "First ligand exchange, on amorphous InGaZnO₄ with 6.9 OH per nm²: ZrCp(NMe₂)₃ binds at O–H and loses NMe₂ as HNMe₂", "sort": "first ligand exchange", "process": "Steps of this sort occur in a precursor's half-cycle of atomic layer deposition. These molecules and this surface are one of many combinations that were calculated for comparison, and need not be a working process.", "equation": "O–H* + ZrCp(NMe₂)₃ → O–Zr(C₅H₅)(NMe₂)₂* + HNMe₂", "notation": "A star marks what is bound to the surface. Cp is cyclopentadienyl and NMe₂ is dimethylamido.", "surface": "amorphous InGaZnO₄ with 6.9 OH per nm²", "molecules": ["ZrCp(NMe₂)₃, (cyclopentadienyl)tris(dimethylamido)zirconium", "HNMe₂, dimethylamine"], "series": [{"series": "on several surfaces: ZrCp(NMe₂)₃ binds at X–H and loses NMe₂ as HNMe₂", "what_changes": "the surface", "here": "amorphous InGaZnO₄ with 6.9 OH per nm²"}, {"series": "on amorphous InGaZnO₄ with 6.9 OH per nm²: M(C₅H₅)(NMe₂)₃ binds at O–H and loses NMe₂ as HNMe₂", "what_changes": "the central atom M", "here": "Zr"}, {"series": "on amorphous InGaZnO₄ with 6.9 OH per nm²: a precursor of Zr binds at O–H and loses NMe₂ as HNMe₂", "what_changes": "the rest of the precursor", "here": "ZrCp(NMe₂)₃"}, {"series": "on amorphous InGaZnO₄ with 6.9 OH per nm²: ZrCp(NMe₂)₃ loses one NMe₂ after another, the first as it arrives from the gas", "what_changes": "the number of ligands already lost", "here": 0}], "method": {"slab": "The slab was cut from a glass that the learned potential PET-MAD-S 1.6 quenched from the melt, and that r²SCAN+rVV10 relaxed to zero stress. Its lower part is held, and carries three split water molecules. That potential placed the water, and annealed the slab, and r²SCAN+rVV10 then chose among several forms. This is one patch of 1.2 nm² of one glass, whose sites differ from each other and from other patches'. For this record DFT relaxed all but the 49 held atoms of the slab's 105 (Ga₁₂In₁₂Zn₁₂H₁₄O₅₅), in a periodic cell of 10.83 by 10.76 Å at 88° (1.16 nm²) that is 30 Å high. Any DFT that went into making the slab beforehand, as for its lattice constants, was done in our DFT code, another plane-wave PAW code.", "dft": "Plane-wave PAW DFT in VASP 6.6.1, with a cutoff of 500 eV, the Γ point alone, Gaussian smearing of 0.01 eV and a dipole correction. Each gas is one molecule in a box, at the same cutoff. The PAW datasets are VASP's C_GW_new, Ga_d, H_GW, In_d, N_GW_new, O_GW_new, Zn_GW and Zr_sv_GW, whose projectors are applied in real space on slabs. Structures were converged on r²SCAN+rVV10's own forces, to 0.03 eV/Å unless a doubt says otherwise, by our optimiser, in which a learned potential only chooses the next point. Each energy is then a single point from a fresh start, with its total moment held at a whole number. Where a closed shell on a slab had orbitals that polarise easily, or a narrow gap, a start with opposed moments was tried too, and a triplet if that won, if the gap was narrow or, in r²SCAN+rVV10, if one atom had filled and empty levels close together. A molecule with a small gap was tried at other total moments. Other methods began from r²SCAN+rVV10's moments, and on a slab kept an open shell's total. The lowest state is given, and that search can miss a lower one. The values in HSE06-D3(BJ), rev-vdW-DF2 and RPBE are such single points on r²SCAN+rVV10's structures, and not those methods' own minima or saddles. RPBE has no dispersion term, so can put a state that dispersion binds, as it does a large adsorbed molecule, far too high. Short launches in RPBE start each run, seed its spins, and print the charges of r²SCAN+rVV10's orbitals, which they then hold still. Their energies and forces, of which VASP can warn, aren't used.", "search": "Paths were searched with the potential PET-MAD (PET-MAD-S 1.6, learned from r²SCAN without spin), with D3(BJ) added. From 32 choices of reacting atoms it relaxed 205 poses with the bonds half made, tried to climb from 33 of them to saddles, and drove the bonds from 20 other starts, and found 37 paths, repeats included. The choices were of these sorts: at an OH bonded to one Ga, with that group's own hydrogen; at an OH bonded to two Zn, with that group's own hydrogen; at an OH bonded to one Ga and one In, with that group's own hydrogen; at an OH bonded to one Ga, with the proton of a neighbour, an OH bonded to one Ga; at an OH bonded to two Zn, with the proton of a neighbour, an OH bonded to one In and one Zn; at an OH bonded to one Ga, with the proton of a neighbour, an OH bonded to two Zn; at an OH bonded to one Ga and one In, with the proton of a neighbour, an OH bonded to one Ga and one In; at an OH bonded to one Ga and one In, with that group's own hydrogen, from a start that also touches an OH bonded to two Zn; and 3 more. A second learned potential made 192 further searches for saddles and relaxed 200 poses of the adsorbed gas. The path that is given began as the second potential's proposal. 9 of the lowest paths were then tried in DFT. The record gives one that runs downhill from the gas if there is one, and otherwise the lowest, preferring those without side reactions. Each saddle has a negative curvature in DFT, and was followed down on both sides. A lower path, or another reaction altogether, may exist. Any barrier between the gas and the path's start wasn't searched for in DFT.", "zero_point_terms": "They are harmonic, from the vibrations of 13 atoms at and around the reacting bonds, with all the others held. Each is for r²SCAN+rVV10's own states, and needn't suit a method whose value is between others. None is given for a value whose free molecule isn't wholly among those atoms. DFT's are from central differences of 0.03 Å, which soften the turning of an X–H, so that a free H₂'s or HF's reads up to about 200i cm⁻¹. "}, "known_errors": ["This sort of step missed our check against measurements. Against 4 measured apparent activation energies, of silanes with silica's OH and of water with Al–CH₃, with zero-point terms added, r²SCAN+rVV10 was off by 0.27 eV on average (31% of their mean size), and too low in 2. On the same structures the error was 0.26 eV (30%) in HSE06-D3(BJ), 0.28 eV (33%) in rev-vdW-DF2, 0.48 eV (56%) in RPBE. Of 5 differences over 0.3 eV between those cases, r²SCAN+rVV10 had the right sign in 3, and was off by 0.45 eV (55%) on average. One reference was measured in supercritical CO₂, and one is our slope through two measured rates. No barrier of a metal precursor, or on a nitride, was checked. As a rough test of energies, one molecule's ligand exchanges in r²SCAN+rVV10 released this share of a whole cycle's measured heat, which includes the film's condensation: 72% for Al₂O₃. These checks, and any counts of repeated searches, are from calculations in our DFT code, another code. On our DFT code's structures for 81 cases, VASP's barriers and energies differed from that code's by a mean 0.016 eV in r²SCAN+rVV10 (1.4% of their mean size), by 0.009 eV or less in HSE06-D3(BJ) and RPBE (under 1%), and by 0.031 eV in rev-vdW-DF2 (3%). In the 38 quickest of 64 cases that were repeated whole, r²SCAN+rVV10's values differed by a median 0.013 eV (1%). But three of those searches ended with another path or site, and had values up to fourfold, or 1.5 eV, apart.", "In 97 random steps of this kind, searched with one potential, a second search with twice the tries found a path more than 0.1 eV lower, or one with no barrier, in 16, where barriers averaged 0.9 eV. Three slower ones hadn't ended, and neither search can find a mechanism that wasn't among its routes.", "In our DFT code, a finer k-mesh moved barriers and reaction energies by under 0.01 eV on average (under 1%), and by 0.17 eV at most.", "Energies are electronic ones, extrapolated to no smearing, with no zero-point, thermal or entropy terms and no spin–orbit coupling. They hold for this slab and coverage, and the slab's size wasn't varied for this case."], "doubts": ["Some of these results are doubtful; see the notes after them."], "reacting_bonds": {"site_and_mechanism": "at an OH bonded to one Ga, with that group's own hydrogen", "bonds_to_form": ["H102–N118", "Zr106–O66"], "bonds_to_break": ["O66–H102"], "bonds_free_to_break_or_stay": ["Zr106–N118"]}, "outcome": "One saddle was found on the path.", "values": [{"quantity": "barrier", "definition": "The energy of the saddle less that of the adsorbed complex. The path itself starts 0.52 eV above the latter, and no barrier between those two was calculated.", "eV": {"r²SCAN+rVV10": 1.21, "HSE06-D3(BJ)": 1.22, "rev-vdW-DF2": 1.08, "RPBE": 0.52}, "agreement": "The slab's 3 methods with dispersion span 0.14 eV, or 12% of r²SCAN+rVV10's value.", "zero_point_term_to_add_eV": {"r²SCAN+rVV10": -0.09}}, {"quantity": "saddle's energy from the gas", "definition": "The energy of the saddle less that of the reactants apart. It's negative where the saddle lies below the gas's level.", "eV": {"r²SCAN+rVV10": -1.43, "HSE06-D3(BJ)": -1.33, "rev-vdW-DF2": -1.18, "RPBE": 0.81}, "agreement": "The slab's 3 methods with dispersion agree on the sign, and span 0.25 eV, or 17% of r²SCAN+rVV10's value. RPBE, without dispersion, has the opposite sign to r²SCAN+rVV10."}, {"quantity": "reverse barrier", "definition": "The energy of the saddle less that of the path's end.", "eV": {"r²SCAN+rVV10": 0.73, "HSE06-D3(BJ)": 0.7, "rev-vdW-DF2": 0.69, "RPBE": 0.68}, "agreement": "The slab's 3 methods with dispersion span 0.04 eV, or 5% of r²SCAN+rVV10's value.", "zero_point_term_to_add_eV": {"r²SCAN+rVV10": -0.18}}, {"quantity": "largest rise", "definition": "Each method's own largest rise from one state to a later one, between the reactants and the products, among the states that it calculated. In r²SCAN+rVV10 it's from the adsorbed complex to the saddle.", "eV": {"r²SCAN+rVV10": 1.21, "HSE06-D3(BJ)": 1.22, "rev-vdW-DF2": 1.08, "RPBE": 0.81}, "agreement": "The slab's 3 methods with dispersion span 0.14 eV, or 12% of r²SCAN+rVV10's value.", "zero_point_term_to_add_eV": {"r²SCAN+rVV10": -0.09}}, {"quantity": "adsorption energy", "definition": "The energy of the adsorbed complex less that of the reactants apart. It's negative where the gas binds, before it reacts. Places near the reacting sites were searched, and DFT also began from the lowest pose of a separate search over the whole face.", "eV": {"r²SCAN+rVV10": -2.64, "HSE06-D3(BJ)": -2.55, "rev-vdW-DF2": -2.26, "RPBE": 0.29}, "agreement": "The slab's 3 methods with dispersion agree on the sign, and span 0.38 eV, or 14% of r²SCAN+rVV10's value. RPBE, without dispersion, has the opposite sign to r²SCAN+rVV10."}, {"quantity": "reaction energy", "definition": "The energy of the products apart less that of the reactants apart. It's negative where the step releases energy. The surface after was relaxed from this path's end, and may not be in its lowest form.", "eV": {"r²SCAN+rVV10": -1.61, "HSE06-D3(BJ)": -1.66, "rev-vdW-DF2": -1.39, "RPBE": -0.12}, "agreement": "The slab's 3 methods with dispersion agree on the sign, and span 0.27 eV, or 17% of r²SCAN+rVV10's value. RPBE, without dispersion, has the same sign as r²SCAN+rVV10."}, {"quantity": "reaction energy to the lowest product found", "definition": "The same equation's energy, to the lowest product of a separate search over sites and conformers, which a learned potential proposed and DFT relaxed. No path to that product was calculated. This case's series take this value. Its route or site, before it relaxed: at an OH bonded to one Ga and one In, with that group's own hydrogen. In it O82 is bonded to Ga84, In63 and Zr106.", "eV": {"r²SCAN+rVV10": -2.65, "HSE06-D3(BJ)": -2.59, "rev-vdW-DF2": -2.35, "RPBE": -0.85}, "agreement": "The slab's 3 methods with dispersion agree on the sign, and span 0.30 eV, or 11% of r²SCAN+rVV10's value. RPBE, without dispersion, has the same sign as r²SCAN+rVV10."}, {"quantity": "reaction energy before anything leaves", "definition": "The energy of the path's end less that of the reactants apart.", "eV": {"r²SCAN+rVV10": -2.16, "HSE06-D3(BJ)": -2.03, "rev-vdW-DF2": -1.87, "RPBE": 0.13}, "agreement": "The slab's 3 methods with dispersion agree on the sign, and span 0.29 eV, or 13% of r²SCAN+rVV10's value. RPBE, without dispersion, has the opposite sign to r²SCAN+rVV10."}, {"quantity": "desorption energy of what leaves", "definition": "The energy of the products apart less that of the path's end. It includes the surface's relaxation afterwards, and no barrier to it was searched for.", "eV": {"r²SCAN+rVV10": 0.55, "HSE06-D3(BJ)": 0.37, "rev-vdW-DF2": 0.49, "RPBE": -0.25}, "agreement": "The slab's 3 methods with dispersion agree on the sign, and span 0.18 eV, or 33% of r²SCAN+rVV10's value. RPBE, without dispersion, has the opposite sign to r²SCAN+rVV10.", "zero_point_term_to_add_eV": {"r²SCAN+rVV10": -0.1}}], "rate_constants": {"about": "log₁₀ of rates in s⁻¹ over one saddle at one site, by harmonic transition-state theory. Each takes its method's energies, and r²SCAN+rVV10's quantum vibrations of the atoms that the zero-point terms cover, with those under 50 cm⁻¹ raised to that. The spread is that of the methods with dispersion. It isn't the whole error, since tunnelling, other paths, anharmonic motion and the other atoms' entropy are left out. None is given where a barrier is too low for the theory, or from a molecule that the method binds by under 3kT. They haven't been checked against measurements, and aren't rates of growth or etching.", "tables": [{"of": "From the adsorbed complex over the saddle. The molecule can desorb instead, so this doesn't rank gases by how readily they react.", "rates": [{"celsius": 100, "log10_per_second": {"r²SCAN+rVV10": -2.4, "HSE06-D3(BJ)": -2.5, "rev-vdW-DF2": -0.6, "RPBE": null}, "spread_in_decades": 1.9}, {"celsius": 200, "log10_per_second": {"r²SCAN+rVV10": 0.8, "HSE06-D3(BJ)": 0.7, "rev-vdW-DF2": 2.2, "RPBE": null}, "spread_in_decades": 1.5}, {"celsius": 300, "log10_per_second": {"r²SCAN+rVV10": 2.9, "HSE06-D3(BJ)": 2.8, "rev-vdW-DF2": 4.1, "RPBE": null}, "spread_in_decades": 1.3}, {"celsius": 400, "log10_per_second": {"r²SCAN+rVV10": 4.4, "HSE06-D3(BJ)": 4.3, "rev-vdW-DF2": 5.4, "RPBE": null}, "spread_in_decades": 1.1}]}, {"of": "Backwards from the path's end over the saddle. The molecule can desorb instead, so this doesn't rank gases by how readily they react.", "rates": [{"celsius": 100, "log10_per_second": {"r²SCAN+rVV10": 5.0, "HSE06-D3(BJ)": 5.5, "rev-vdW-DF2": 5.6, "RPBE": null}, "spread_in_decades": 0.6}, {"celsius": 200, "log10_per_second": {"r²SCAN+rVV10": 6.7, "HSE06-D3(BJ)": 7.0, "rev-vdW-DF2": 7.2, "RPBE": null}, "spread_in_decades": 0.5}, {"celsius": 300, "log10_per_second": {"r²SCAN+rVV10": 7.7, "HSE06-D3(BJ)": 8.0, "rev-vdW-DF2": 8.1, "RPBE": null}, "spread_in_decades": 0.4}, {"celsius": 400, "log10_per_second": {"r²SCAN+rVV10": 8.5, "HSE06-D3(BJ)": 8.8, "rev-vdW-DF2": 8.9, "RPBE": null}, "spread_in_decades": 0.4}]}]}, "notes": ["HSE06-D3(BJ)'s exact exchange is on VASP's coarser grid (PRECFOCK = Fast). "], "states": {"about": "All of these are r²SCAN+rVV10's, unless a key names another method. An atom's number is its place in the cell, and a bonded neighbour is any atom within about 1.3 times the sum of the covalent radii, which at a saddle can be a mere contact. Energies count from the surface before the step, with any arriving gas far away. An imaginary wavenumber is from DFT's curvature along a direction that the optimiser's model gave, so its size is roughly a lower limit. Stiff vibrations are the harmonic ones above 1300 cm⁻¹, of the atoms around the reacting bonds alone. A slab's gap and edges are those of the whole thin slab at its k-points, surface states and underside included, so they aren't the material's own. Where a molecule has no bound empty level, its LUMO is a state of its box. The dipole is the whole cell's, and is positive where its positive end is on top. Bader's charges are from VASP's smooth valence density, in basins that critic2 found, and in tests lay up to 0.23 e from those of our DFT code (about 6% of Si's, and 10% of H's). Bader's charges are left out where their basins were doubtful, and on a slab with covalent bonds between like atoms, where their signs can mislead. Hirshfeld's are on another scale, and are usually several times smaller. ", "in_order": [{"state": "the surface before the step", "is": "a minimum", "lengths_Å": {"O66–H102": 0.97}, "stiff_vibrations_per_cm": [3694], "bonded_neighbours_Å": {"O66": "H102 0.97, Ga81 1.79", "H102": "O66 0.97"}, "bader_charges_e": {"O66": -1.27, "H102": 0.64}, "hirshfeld_charges_e": {"O66": -0.37, "H102": 0.11}, "gap_eV": {"r²SCAN+rVV10": 1.87, "HSE06-D3(BJ)": 3.0}, "band_edges_from_the_vacuum_eV": {"r²SCAN+rVV10": {"highest_filled": -5.87, "lowest_empty": -4.0}, "HSE06-D3(BJ)": {"highest_filled": -6.69, "lowest_empty": -3.68}}, "dipole_e_Å": -0.35}, {"state": "the arriving gas", "is": "a molecule of ZrC₁₁H₂₃N₃", "lengths_Å": {"Zr106–N118": 2.06}, "bonded_neighbours_Å": {"Zr106": "N118 2.06, N136 2.06, N127 2.07, C110 2.54, C111 2.56, C109 2.57, C108 2.59, C107 2.59", "N118": "C119 1.44, C117 1.46, Zr106 2.06"}, "hirshfeld_charges_e": {"N118": -0.26}, "homo_lumo_gap_eV": {"r²SCAN+rVV10": 3.53, "HSE06-D3(BJ)": 4.4}}, {"state": "the adsorbed complex", "is": "a minimum off the path, the lowest that was found with the gas whole, which may lie at another site", "energy_eV": -2.64, "lengths_Å": {"Zr106–N118": 2.18, "Zr106–O66": 2.16, "N127–Ga81": 1.99}, "bonded_neighbours_Å": {"O66": "H102 0.96, Ga81 2.00, Zr106 2.16", "Ga81": "O67 1.87, O79 1.90, O69 1.97, O66 2.00, N127 1.99", "Zr106": "N136 2.08, N118 2.18, N127 2.33, O66 2.16, C108 2.55, C109 2.56, C110 2.56, C107 2.56, C111 2.57", "N118": "C117 1.46, C119 1.46, Zr106 2.18", "N127": "C126 1.47, C128 1.48, Ga81 1.99, Zr106 2.33"}, "hirshfeld_charges_e": {"O66": -0.33, "Ga81": 0.46, "N118": -0.23, "N127": -0.2}, "gap_eV": {"r²SCAN+rVV10": 1.4, "HSE06-D3(BJ)": 2.26}, "dipole_e_Å": 0.06, "other_bonds_since_the_reactants": "Ga81–N127 formed"}, {"state": "the path's start", "is": "a minimum", "energy_eV": -2.13, "lengths_Å": {"H102–N118": 2.69, "Zr106–O66": 2.17, "O66–H102": 0.96, "Zr106–N118": 2.22}, "other_bonds_since_the_reactants": "Ga81–N136 formed"}, {"state": "the saddle", "is": "a saddle", "energy_eV": -1.43, "lengths_Å": {"H102–N118": 1.35, "Zr106–O66": 2.08, "O66–H102": 1.18, "Zr106–N118": 2.28}, "angles_deg": {"O66–H102–N118": 140, "Zr106–N118–H102": 70, "H102–O66–Zr106": 80, "N118–Zr106–O66": 66}, "imaginary_wavenumber_per_cm": 1123, "bonded_neighbours_Å": {"O66": "H102 1.18, Ga81 1.93, Zr106 2.08", "H102": "O66 1.18, N118 1.35, Zr106 2.22", "Zr106": "N127 2.07, N136 2.27, N118 2.28, O66 2.08, H102 2.22, C108 2.54, C107 2.55, C109 2.58, C111 2.59, C110 2.61", "N118": "H102 1.35, C119 1.46, C117 1.46, Zr106 2.28"}, "hirshfeld_charges_e": {"O66": -0.37, "H102": 0.07, "N118": -0.19}, "gap_eV": {"r²SCAN+rVV10": 1.58, "HSE06-D3(BJ)": 2.48}, "dipole_e_Å": 0.0, "other_bonds_since_the_reactants": "Ga81–N136 formed"}, {"state": "the path's end", "is": "a minimum", "energy_eV": -2.16, "lengths_Å": {"H102–N118": 1.02, "Zr106–O66": 1.94, "O66–H102": 2.44, "Zr106–N118": 2.4}, "bonded_neighbours_Å": {"O66": "Ga81 1.89, Zr106 1.94", "H102": "N118 1.02", "Zr106": "O66 1.94, N127 2.08, N136 2.34, N118 2.40, C108 2.56, C107 2.59, C109 2.62, C111 2.66, C110 2.69", "N118": "H102 1.02, C119 1.47, C117 1.48, Zr106 2.40"}, "hirshfeld_charges_e": {"O66": -0.45, "H102": 0.1, "N118": -0.13}, "gap_eV": {"r²SCAN+rVV10": 1.52, "HSE06-D3(BJ)": 2.38}, "dipole_e_Å": -0.21, "other_bonds_since_the_reactants": "Ga81–N136 formed"}, {"state": "the surface after the step", "is": "a minimum", "lengths_Å": {"Zr106–O66": 1.88}, "bonded_neighbours_Å": {"O66": "Zr106 1.88, Ga81 1.96", "Zr106": "O66 1.88, N127 2.07, N136 2.26, C108 2.52, C107 2.52, C109 2.58, C111 2.58, C110 2.63"}, "hirshfeld_charges_e": {"O66": -0.44}, "gap_eV": {"r²SCAN+rVV10": 1.78, "HSE06-D3(BJ)": 2.66}, "band_edges_from_the_vacuum_eV": {"r²SCAN+rVV10": {"highest_filled": -5.13, "lowest_empty": -3.34}, "HSE06-D3(BJ)": {"highest_filled": -5.68, "lowest_empty": -3.01}}, "dipole_e_Å": 0.06, "other_bonds_since_the_reactants": "Ga81–N136 formed"}, {"state": "the leaving gas", "is": "a molecule of C₂H₇N", "lengths_Å": {"H102–N118": 1.01}, "bonded_neighbours_Å": {"H102": "N118 1.01", "N118": "H102 1.01, C117 1.45, C119 1.45"}, "bader_charges_e": {"H102": 0.4, "N118": -1.14}, "hirshfeld_charges_e": {"H102": 0.1, "N118": -0.17}, "homo_lumo_gap_eV": {"r²SCAN+rVV10": 5.13, "HSE06-D3(BJ)": 5.61}}]}, "structures": {"about": "Positions in Å of the reacting groups and the atoms that hold them, with the vacuum along +z. The slab is periodic in its plane, so two bonded atoms may be printed a cell apart. The minima and saddles are r²SCAN+rVV10's.", "the path's start": "O66 6.59 5.73 17.16; Ga81 8.48 6.31 16.90; H102 5.98 5.63 16.43; Zr106 6.23 5.19 19.24; C107 4.67 6.22 20.95; C108 5.83 7.02 20.93; C109 6.88 6.26 21.51; C110 6.37 5.00 21.86; C111 5.01 4.96 21.51; H112 3.70 6.51 20.59; H113 5.90 8.03 20.55; H114 7.90 6.58 21.67; H115 6.94 4.19 22.30; H116 4.33 4.13 21.66; C117 3.54 6.02 17.79; N118 4.23 4.85 18.33; C119 3.32 4.04 19.14; H120 2.84 5.75 16.98; H121 2.94 6.55 18.55; H122 4.26 6.74 17.37; H123 2.47 3.69 18.54; H124 2.87 4.61 19.97; H125 3.84 3.17 19.54; C126 6.54 2.13 20.35; N127 6.73 3.21 19.41; C128 7.39 2.70 18.22; H129 7.50 1.72 20.70; H130 5.97 2.46 21.22; H131 5.98 1.31 19.87; H132 8.37 2.25 18.46; H133 6.79 1.94 17.70; H134 7.57 3.51 17.50; C135 8.55 7.63 19.27; N136 8.35 6.22 18.91; C137 9.44 5.43 19.51; H138 9.53 7.98 18.92; H139 8.53 7.79 20.36; H140 7.77 8.25 18.82; H141 10.41 5.77 19.14; H142 9.43 5.51 20.60; H143 9.31 4.37 19.26", "the saddle": "O66 6.79 5.51 17.49; Ga81 8.49 6.30 17.02; H102 5.64 5.28 17.60; Zr106 6.69 5.27 19.55; C107 5.13 6.17 21.36; C108 6.29 6.98 21.40; C109 7.36 6.17 21.88; C110 6.86 4.88 22.13; C111 5.48 4.88 21.81; H112 4.15 6.50 21.05; H113 6.35 8.02 21.11; H114 8.38 6.50 22.03; H115 7.43 4.04 22.49; H116 4.81 4.04 21.89; C117 3.99 6.60 18.24; N118 4.66 5.33 18.52; C119 3.72 4.35 19.05; H120 3.22 6.48 17.46; H121 3.49 7.02 19.12; H122 4.72 7.34 17.88; H123 2.81 4.28 18.44; H124 3.37 4.64 20.06; H125 4.18 3.36 19.12; C126 6.80 2.13 20.40; N127 7.11 3.24 19.52; C128 7.87 2.72 18.39; H129 7.71 1.65 20.79; H130 6.19 2.44 21.24; H131 6.24 1.35 19.85; H132 8.78 2.19 18.73; H133 7.28 2.02 17.79; H134 8.20 3.53 17.72; C135 8.82 7.75 19.45; N136 8.66 6.33 19.10; C137 9.81 5.59 19.62; H138 9.76 8.13 19.03; H139 8.86 7.90 20.54; H140 7.99 8.34 19.04; H141 10.73 5.95 19.15; H142 9.91 5.70 20.71; H143 9.70 4.52 19.42", "the path's end": "O66 6.81 5.69 17.49; Ga81 8.53 6.31 17.03; H102 4.73 4.46 17.82; Zr106 6.68 5.40 19.41; C107 5.12 6.46 21.18; C108 6.31 7.23 21.16; C109 7.34 6.44 21.72; C110 6.79 5.20 22.09; C111 5.42 5.20 21.75; H112 4.15 6.80 20.85; H113 6.40 8.24 20.78; H114 8.37 6.73 21.87; H115 7.34 4.38 22.54; H116 4.72 4.40 21.91; C117 3.83 6.25 18.01; N118 4.44 5.04 18.60; C119 3.47 4.26 19.38; H120 2.87 6.02 17.53; H121 3.65 6.99 18.78; H122 4.52 6.67 17.27; H123 2.61 3.98 18.76; H124 3.10 4.86 20.21; H125 3.95 3.36 19.77; C126 6.84 2.34 20.48; N127 7.11 3.37 19.50; C128 7.80 2.76 18.37; H129 7.78 1.91 20.88; H130 6.26 2.72 21.32; H131 6.27 1.51 20.03; H132 8.74 2.27 18.69; H133 7.18 1.98 17.88; H134 8.05 3.51 17.62; C135 9.05 7.75 19.41; N136 8.79 6.35 19.08; C137 9.90 5.55 19.61; H138 10.01 8.08 18.98; H139 9.10 7.93 20.49; H140 8.25 8.39 18.99; H141 10.85 5.85 19.16; H142 9.98 5.66 20.71; H143 9.72 4.49 19.42"}, "notes_on_the_results": {"doubts": ["The path's start lies 0.52 eV above the adsorbed complex. No path up to it was converged, so a higher saddle may lie there. Or a much easier way may start from that complex.", "One of the potential's lowest adsorbed complexes reacted as DFT relaxed it, by this step or another, so there may be a way with no barrier, or a deeper well before the saddle."]}, "run_times": ["search for the step's paths with the learned potential PET-MAD and D3(BJ) (143 atoms): 10,722 s on 16 vCPUs (AMD EPYC).", "first guesses at the step's saddles with the learned potential PET-MAD and D3(BJ) (143 atoms): 730 s on 16 vCPUs (AMD EPYC).", "searches for saddles and their ends with a learned potential, and not DFT, 3 runs (143 atoms): 54 to 234 s each on one shared H100.", "turning groups about their bonds, with no energies: 4 s on 4 vCPUs (AMD EPYC).", "relaxations with a learned potential, and not DFT, 2 runs (133 to 143 atoms): 37 to 54 s each on one shared H100.", "checks of the proposed structures with the learned potential PET-MAD and D3(BJ), 2 runs (143 atoms): 83 to 686 s each on 8 vCPUs (AMD EPYC).", "r²SCAN+rVV10 relaxation in VASP, with the learned potential PET-MAD choosing the steps, 13 runs (105 to 143 atoms): 792 to 9,593 s each on 32 vCPUs (AMD EPYC, Intel Xeon).", "r²SCAN+rVV10 single point in VASP, after a rough start in RPBE, 15 runs (105 to 143 atoms): 679 to 5,198 s each on 32 vCPUs (AMD EPYC, Intel Xeon).", "r²SCAN+rVV10 relaxation of a molecule in VASP, with the learned potential PET-MAD choosing the steps, 3 runs (10 to 38 atoms): 175 to 7,371 s each on 8 vCPUs (AMD EPYC).", "r²SCAN+rVV10 single point of a molecule in VASP, after a rough start in RPBE, 3 runs (10 to 38 atoms): 109 to 774 s each on 8 vCPUs (AMD EPYC, Intel Xeon).", "r²SCAN+rVV10 search for saddles and their ends in VASP, with the learned potential PET-MAD choosing the steps (143 atoms): 82,369 s on 32 vCPUs (AMD EPYC).", "search for the lowest product with the learned potential PET-MAD and D3(BJ) (143 atoms): 1,182 s on 16 vCPUs (AMD EPYC).", "relaxations with the learned potential PET-MAD and D3(BJ) (133 atoms): 268 s on 16 vCPUs (AMD EPYC).", "rev-vdW-DF2 single point in VASP, after a rough start in RPBE, 6 runs (105 to 143 atoms): 769 to 2,228 s each on 16 vCPUs (AMD EPYC, Intel Xeon).", "RPBE single point in VASP, after a rough start in RPBE, 6 runs (105 to 143 atoms): 434 to 1,500 s each on 16 vCPUs (AMD EPYC, Intel Xeon).", "HSE06-D3(BJ) single point in VASP, after a rough start in RPBE, 6 runs (105 to 143 atoms): 1,238 to 11,819 s each on 32 vCPUs (AMD EPYC, Intel Xeon).", "rev-vdW-DF2 single point of a molecule in VASP, after a rough start in RPBE, 2 runs (10 to 38 atoms): 44 to 1,872 s each on 8 vCPUs (Intel Xeon).", "RPBE single point of a molecule in VASP, after a rough start in RPBE, 2 runs (10 to 38 atoms): 24 to 665 s each on 8 vCPUs (AMD EPYC, Intel Xeon).", "HSE06-D3(BJ) single point of a molecule in VASP, after a rough start in RPBE, 2 runs (10 to 38 atoms): 53 to 279 s each on 8 vCPUs (AMD EPYC).", "r²SCAN+rVV10 force constants by finite differences in VASP, 5 runs (105 to 143 atoms): 2,945 to 18,366 s each on 32 vCPUs (AMD EPYC, Intel Xeon).", "r²SCAN+rVV10 force constants by finite differences in VASP, 2 runs (10 to 38 atoms): 2,309 to 6,520 s each on 8 vCPUs (AMD EPYC, Intel Xeon)."]}